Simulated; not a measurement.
{"formula": "Cu2(PO4)F", "space_group": "C2/c", "property": "barrier to an ion's migration", "of": {"ion": "F", "charge": -1, "mechanism": "vacancy", "path": "the easiest"}, "method": {"name": "HSE06 in a supercell, on paths from nudged elastic bands in the learned potential PET-OMat", "program": "The DFT code, with UPET 0.3.1 and ASE 3.30 for the paths", "known_error": "In our tests on 21 barriers of charged defects in insulators, nearly all of them vacancies, HSE06 missed the measured one by 0.16 eV on average and was too low in 17, where r²SCAN missed by 0.13 eV; none of those tests was on a magnet."}, "notes": ["The barrier is the least energy, above the lowest form of one isolated vacancy, at which the hops that were found join into an endless path. The energy to make the vacancy, its binding to other defects, and zero-point motion are left out.", "The potential's own figures, the hops' lengths and the size corrections come from structures that the learned potential PET-OMat relaxed and DFT didn't. The potential was trained on PBE, and has no notion of charge.", "Each energy has its own size correction, for the strain between the defect and its periodic copies, which the potential finds in a cell of 256 atoms. The nearest copies lie hardly farther off in the larger cell, so it shows only part of the strain.", "HSE06 samples the supercell's whole zone with one special k-point.", "The search follows a limited number of forms and hops, and can miss a lower path.", "Fixed settings of the search for hops, unless a run says otherwise: BFGS relaxes the defect's forms to 0.015 eV/Å or for 150 steps, whichever comes first. Each hop is first relaxed halfway along, in up to 5 of the roomiest ways past the atoms in between. Only hops that may bear on a barrier, and a few more, get a band, by one of those ways. Another way gets one only if its middle lies below that band's top, so a lower way can be missed. A band starts with 5 to 9 images between its ends, and has springs of 1 eV/Å² and the improved tangent. FIRE moves it to 0.3 eV/Å or for 25 steps, and then, with its top image climbing and looser limits for the others, to 0.04 eV/Å or for 80 steps. A band that passes a resting place is split there. A top image that hasn't settled is then moved on its own, by BFGS. A hop is given up if its ends relax to other places, if over 0.12 eV/Å is left on its top image, or if an atom jumps over 2.2 Å between images. In a larger cell BFGS relaxes each form and saddle to 0.01 eV/Å or for 110 steps, with a saddle kept from moving along its unstable mode, or along its band if none is found. It counts as lost there if its fastest atom's distance to one of its 4 nearest neighbours changes by over 0.3 Å. Any band still running 120 minutes into the search is stopped, and so is any relaxation at 180 minutes.", "Fixed settings of the denser bands in PET-OMat: up to 12 hops that still have no saddle, and may decide the easiest path or the barrier that was asked for, get such bands from two starts, and keep the lower. Those have 7 to 35 images between their ends, whatever number the run has set, and springs of 5 eV/Å². FIRE moves them whole for up to 250 steps, and only then do their top images climb, by BFGS. They are given up 220 minutes into the search, and in this potential the search's other two limits on time are 180 minutes longer than usual.", "Fixed settings of DFT's correction of a hop: it takes up to 10 quasi-Newton steps, which start from the potential's force constants and move no atom over 0.2 Å. They end once the next is predicted to change the energy by under 0.02 eV, or 0.06 after the last that is allowed, and that change is added. A saddle whose first forces reach 0.15 eV/Å (rms) is also tested by a step off it, if any step is left. HSE06 takes its own such steps after the semilocal functional's, from that one's geometry and force constants wherever it has settled the cell.", "The remaining notes are on the crystal's structure and ground state.", "r²SCAN can choose the wrong magnetic order, or give one to a crystal that really has none."], "caution": "Some of these results are doubtful; see the notes after them.", "values": {"barrier_eV": 0.04, "path_crosses_the_crystal": "along c", "hops_calculated_in_DFT": [{"between": "the spread-out vacancy and the spread-out vacancy", "atoms_move_by_Å": [2.84, 1.85, 1.85, 0.77, 0.77], "saddle_above_the_lowest_form_eV": 0.04}, {"between": "the spread-out vacancy and the spread-out vacancy", "atoms_move_in_step": false, "atoms_move_by_Å": [1.46, 0.91, 0.91], "saddle_above_the_lowest_form_eV": 0.04}], "energy_above_the_lowest_form_eV": {"the spread-out vacancy": 0.0, "the split vacancy": 0.0}, "neighbours_of_the_ion_that_moves_farthest": {"at_the_limiting_saddle": "2 Cu at 1.92 Å, 1 more Cu at 2.62 Å and 7 O at 2.67 to 3.08 Å", "nearest_other_atom_there": "Cu at 3.01 Å", "nearest_Cu_there_had_they_not_moved": "1.71 to 1.74 Å"}, "size_correction_in_the_barrier_eV": -0.01, "by_the_learned_potential_alone": {"barrier_eV": 0.01, "energies_along_the_limiting_hop_without_size_correction_eV": [0.0, 0.01, 0.02, 0.02, 0.02, 0.02, 0.0], "limiting_hop_bows_by_Å": 0.1}}, "structure": {"cell": {"a": 12.71, "b": 6.179, "c": 10.051, "beta": 119.2}, "sites": [["Cu", "8f", 0.0618, 0.2422, 0.0026], ["Cu", "8f", 0.1524, 0.3832, 0.3489], ["P", "8f", 0.1717, 0.1082, 0.8013], ["O", "8f", 0.0769, 0.0738, 0.6349], ["O", "8f", 0.137, 0.3046, 0.8679], ["O", "8f", 0.1824, 0.0853, 0.402], ["O", "8f", 0.2041, 0.3466, 0.1889], ["F", "8f", 0.0256, 0.3794, 0.4042]], "relaxed_in": "r²SCAN", "starting_structure": "a measured one from the Crystallography Open Database"}, "ground_state": {"method": "r²SCAN", "program": "dft", "energy_above_hull_meV_per_atom": 0, "magnetic_order": "antiferromagnetic"}, "notes_on_the_results": {"notes": ["The supercell has 128 atoms and repeats every 11.7 Å, with the crystal's lattice held. The vacancy is made by removing F⁻, against a uniform background charge, so no polaron goes with it. The lattice is r²SCAN's, and HSE06's own could give another barrier. The potential has no notion of charge, so its own energies may be those of another charge.", "As the potential relaxes it, without DFT, the vacancy is split, with one F between two empty sites that lie 2.75 Å apart (that F has 2 Cu at 1.94 to 2.01 Å, 1 more Cu at 2.52 Å and 5 O at 2.60 to 2.99 Å). It is as low when spread out, with 2 F atoms off their sites in place of 3, whose sites span 5.24 Å. A plain vacancy isn't stable.", "For comparison, r²SCAN by the DFT code puts the limiting saddle 0.07 eV above the same form of the vacancy, with the same correction for the cell's size, where HSE06 has 0.04.", "The supercell's net moment is 0.0 μB with the vacancy at rest, and 0.0 at the saddle. Each was started from one pattern of spins, and other states of the spins or orbitals, which weren't searched, could shift the barrier.", "On the vacancy as r²SCAN had relaxed it, HSE06 found forces of 0.23 eV/Å (rms), and took 1 step, which moved atoms by up to 0.05 Å. On the saddle as r²SCAN had relaxed it, HSE06 found forces of 0.23 eV/Å (rms), and took 5 steps, which moved atoms by up to 0.32 Å.", "Of 55 candidate hops, the potential has a finished band for 28. The search dropped 1 of the 55 beforehand, for lying over about 8 eV halfway or for sliding to another resting place. With no correction for the cell's size, it has the limiting hop's top at 0.02 eV. The lowest hops that this calculation left to the potential are one from the split vacancy to the split vacancy, in which 3 atoms move together, by 2.84, 0.92 and 0.92 Å, with its top at 0.02 eV; one from the split vacancy to the split vacancy, of 0.97 Å along ⟨1 2 −2⟩, at 0.02 eV; one from the split vacancy to the spread-out vacancy, in which 2 atoms move, but not in step, by 0.97 and 0.77 Å, at 0.02 eV. Those with no finished band include one from the split vacancy to the spread-out vacancy, of 0.77 Å, whose roughly relaxed middle lies at 0.08 eV.", "To the potential this lattice is squeezed, with a mean pressure of 4.7 GPa, which can shift its own values. PET-OMat takes no spins as input, and learned mostly from parallel ones.", "In the supercell the potential has 0.02 eV for the saddle that limits its own easiest path, and on the same structures, with no atom moved, a second potential, MACE-MPA-0, has 0.05 eV.", "The remaining notes are on the crystal's structure and ground state.", "Without a U, the gap in r²SCAN of a compound with moments on an open d shell can be several times too narrow."]}, "run_times": {"this_property": ["PBEsol+U single point, 2 runs (64 atoms, 6 k-points, spin-polarised): 11 to 13 s each on 16 vCPUs (AMD EPYC).", "PBEsol+U search for the lowest filling of the orbitals (64 atoms, 6 k-points, spin-polarised, light settings): 17 s on 16 vCPUs (AMD EPYC).", "HSE06 single point, 2 runs (64 atoms, 2 k-points, spin-polarised): 42 to 54 s each on 16 vCPUs (AMD EPYC).", "HSE06 single point, 14 runs (127 atoms, 1 k-point, spin-polarised, charged cell): 2.8 to 11 min each on 32 vCPUs (AMD EPYC), summing to 56 min.", "r²SCAN single point (64 atoms, 2 k-points, spin-polarised): 26 s on 4 vCPUs (AMD EPYC).", "r²SCAN single point, 9 runs (127 atoms, 1 k-point, spin-polarised, charged cell): 29 to 35 s each on 16 vCPUs (AMD EPYC), summing to 4.8 min.", "The learned potential PET-OMat, relaxations and nudged elastic bands for a vacancy's hops, then single points of the smaller cell in MACE-MPA-0 (127 atoms, at least 28 paths, minima and saddles relaxed again with 255 atoms): 1.9 h on 16 vCPUs (Intel Xeon).", "The learned potential PET-OMat, finite-difference Hessian to precondition DFT's steps, 4 runs (127 atoms): 2.5 to 2.6 min each on 4 vCPUs (AMD EPYC), summing to 10 min.", "Together these used 63 vCPU-hours."]}}